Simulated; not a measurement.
{"formula": "Y3CuTe2", "space_group": "C2/m", "property": "relaxed structure and formation energy", "method": {"name": "r²SCAN+rVV10", "program": "dft", "known_error": "On compounds with a large volume per atom in our tests, it missed measured formation enthalpies by 0.06 eV per atom and volumes by 1.7% on average. Its competing phases and elements may have used any of our builds. Put on one zero, their energies agreed within 0.13 meV per atom in nine of ten, but about one magnetic run in fifty ended in another state."}, "notes": ["A learned potential took the relaxation's first steps, and DFT finished it. No distortion of lower symmetry was looked for, except any that an order of spins or orbitals brings, so the crystal may be unstable against one.", "The values with spin–orbit coupling rest on a further run, with no atom moved. All the others leave it out.", "The hull is built from a list of measured and predicted phases of these elements, in the same method. Most of those were relaxed by a learned potential and then loosely by DFT, which in a few left the potential's cell as it was.", "In our tests the cohesive energies of 22 transition metals missed by 0.4 eV per atom on average, and a compound carries its elements' errors in proportion.", "The states at the Fermi level are averaged over about 0.1 eV.", "A label such as Y1 counts that element's sites, in the structure's order.", "The formation energy is relative to hcp Y (ferromagnetic in r²SCAN+rVV10, unlike the real metal; the moments lower that metal by about 40 meV per Y atom), fcc Cu and trigonal Te.", "Our list of phases has no other structure of this formula, so none was compared."], "values": {"formation_energy_eV_per_atom": -1.082, "energy_above_hull_meV_per_atom": 71, "cohesive_energy_eV_per_atom": 4.78, "band_gap_eV": 0.0, "states_at_fermi_level_per_eV_per_atom": 0.78, "unenhanced_sommerfeld_coefficient_mJ_per_K2_per_mol_of_atoms": 1.85, "density_g_per_cm3": 5.95, "volume_Å3_per_atom": 27.22, "magnetic_order": "none", "formation_energy_with_spin_orbit_eV_per_atom": -1.077, "band_gap_with_spin_orbit_eV": 0.0, "states_at_fermi_level_with_spin_orbit_per_eV_per_atom": 0.78, "dimensions_of_bonding": 3, "is_polar": false, "nearest_neighbours_Å": {"Y–Cu": 2.84, "Y–Te": 3.02}, "neighbours": {"Y1": "2 Cu at 2.85 Å and 4 Te (1 at 3.02, 1 at 3.03 and 2 at 3.12 Å)", "Y2": "2 Cu at 2.84 and 2.86 Å and 4 Te at 3.04 to 3.18 Å", "Cu": "6 Y (2 at 2.84, 2 at 2.85 and 2 at 2.86 Å) [octahedron, angles 84 to 94°]", "Te1": "6 Y (2 at 3.03 and 4 at 3.04 Å) [TeY₆ octahedron, angles 86 to 94°]", "Te2": "6 Y (2 at 3.02 and 4 at 3.16 Å) [TeY₆ octahedron, angles 82 to 98°]", "Te3": "6 Y (2 at 3.06, 2 at 3.12 and 2 at 3.18 Å) [TeY₆ octahedron, angles 81 to 101°]"}, "shortest_distances_of_other_pairs_Å": {"Y–Y": 3.81}, "lowest_mixture_of_other_formulas": [{"formula": "Y6CuTe5", "space_group": "C2/m", "share_of_atoms": 0.8, "formation_energy_eV_per_atom": -1.382, "structure_is_from": "Alexandria"}, {"formula": "YCu", "space_group": "Pnma", "share_of_atoms": 0.2, "formation_energy_eV_per_atom": -0.232, "structure_is_from": "the Materials Project"}], "energy_above_that_mixture_meV_per_atom": 71}, "structure": {"cell": {"a": 7.252, "b": 12.576, "c": 7.568, "beta": 108.85}, "sites": [["Y", "4i", 0.2806, 0, 0.7779], ["Y", "8j", 0.2461, 0.3231, 0.7719], ["Cu", "4g", 0, 0.3311, 0], ["Te", "2a", 0, 0, 0], ["Te", "2d", 0, 0.5, 0.5], ["Te", "4h", 0, 0.1574, 0.5]], "relaxed_in": "r²SCAN+rVV10", "before_relaxation": {"source": "a calculated one from the Alexandria database", "space_group": "C2/m", "cell": {"a": 7.317, "b": 12.68, "c": 7.577, "beta": 108.96}, "sites": [["Y", "4i", 0.2792, 0, 0.7769], ["Y", "8j", 0.246, 0.3238, 0.7705], ["Cu", "4g", 0, 0.3311, 0], ["Te", "2a", 0, 0, 0], ["Te", "2d", 0, 0.5, 0.5], ["Te", "4h", 0, 0.1572, 0.5]]}}, "notes_on_the_results": {"notes": ["Through its 4 Te, each Y shares edges with 5 Y, and corners with 10 Y (Y–Te–Y 81 to 180°). That count leaves out Cu.", "Weak moments appear on a coarse mesh of k-points, but not on the finest."]}, "run_times": {"relaxation_and_ground_state": ["The learned potential PET-MAD, first guess at the structure, which DFT may not use (12 atoms): 11 s on 4 vCPUs (Intel Xeon).", "r²SCAN+rVV10 single point (12 atoms, 3×3×3 k-mesh, spin-polarised): 23 s on 4 vCPUs (AMD EPYC).", "r²SCAN+rVV10 single point, 11 runs: from 6 s (12 atoms, 108 k-points, light settings) to 63 s (12 atoms, 108 k-points, spin-polarised, light settings) on 16 vCPUs, summing to 4.9 min.", "r²SCAN+rVV10 relaxation (12 atoms, 5×5×5 k-mesh, spin-polarised, 5 steps): 83 s on 16 vCPUs (Intel Xeon).", "r²SCAN+rVV10 single point with band energies (12 atoms, 160 k-points, bands at 209 k-points): 14 s on 16 vCPUs (AMD EPYC).", "r²SCAN+rVV10 single point with density of states (12 atoms, 4×4×4 k-mesh, 8×8×8 k-mesh for the density of states): 12 s on 16 vCPUs (AMD EPYC).", "r²SCAN+rVV10+SOC single point with density of states (12 atoms, 4×4×4 k-mesh, 8×8×8 k-mesh for the density of states): 41 s on 16 vCPUs (AMD EPYC).", "Together these used 2.0 vCPU-hours."]}}